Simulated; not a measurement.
{"step": "Hf(N(CH3)2)2(NH3)(Cp)* → Hf(HN(CH3)2)(N(CH3)2)(NH2)(Cp)*", "abbreviations": {"Cp": "cyclopentadienyl, C5H5"}, "face": "HfN(100)", "about": "Part of a network of reactions for the thermal atomic layer deposition of HfN on itself. The slab was cut from the crystal at rev-vdW-DF2's lattice (a = 4.529 Å), and is 6.9 Å thick, with its lowest 50% of atoms held and Hf and N outermost. In rev-vdW-DF2 it had the lowest surface energy of 6 endings with the film's own formula, of 6 low-index faces that aren't polar, each in its smallest cell. In rev-vdW-DF2's tests of this slab with Cl, CO and an adatom, a finer k-mesh than the energies' moved an energy of adsorption by up to 0.02 eV (1.1%), a wider cell (where the site was the same) by 0.01 eV (0.6%), and more held layers by 0.07 eV (3.0%), where the percentages are of those energies' mean size. Its low work function can bring the program's warning of density in the vacuum, but 7.5 Å more vacuum moved the energies of NH₃, NH₂ and Br by at most 0.001 eV (0.1% of their binding). Vibrations are taken on a rigid slab, so by the reduced mass the stretch of a bond to one of its N, other than H's, can be a quarter or more too low.", "method": "Plane-wave PAW DFT in our DFT code. rev-vdW-DF2 made the structures and vibrations, from starts that learned potentials proposed, and r²SCAN+rVV10, optB88-vdW and RPBE are single points on those structures. optB88-vdW is close kin to rev-vdW-DF2, so their agreement shows little, and RPBE has no dispersion, so it binds large fragments too weakly. A star marks what is adsorbed. Each fragment is alone in its cell on a clean face, where a film that grows is crowded and rough. Energies are electronic, with no zero-point energy unless they say so. The slab is Hf60N60, with its lowest 60 atoms held, in a cell of 1.54 nm² by 27.5 Å, with a dipole correction. Its k-mesh is 2×2 shifted for structures and 3×3 shifted for energies, which are extrapolated from a Gaussian smearing of 0.2 eV. Each energy had a search for lower electronic states. rev-vdW-DF2's also tested for a magnet, and the other methods have spin only where it found one. Wavenumbers are with the slab held still, so by the reduced mass the stretch of a bond to one of its atoms is too low, by up to about half where that atom is much the lighter. Reactants and products are each at their lowest found, and apart, from runs that aren't among those timed here. Atoms count as bonded within 1.22 times the sum of their covalent radii plus 0.1 Å, and hollows of different stacking aren't told apart.", "search": "The learned potential PET-MAD began 36 scans and 80 guesses with the bonds half made, and refined the lowest, which it also tried at 24 other places. Another learned potential climbed from 32 copies of the lowest tops. DFT tried 1 of the lowest paths, and a lower one may exist. Moves between sites and conformers are taken to be faster than the step. One calculator jumped between all these structures, which is the likely cause of any warning on its trajectory's energy.", "known_errors": ["Against 15 barriers of small molecules on Ru, Rh, Ir and NiAl, derived from measurements (three are those of functionals that match molecular beams, one of them RPBE), the mean absolute error was 0.41 eV (46% of the mean size) in rev-vdW-DF2, 0.50 (55%) in r²SCAN+rVV10, 0.35 (39%) in optB88-vdW and 0.16 (18%) in RPBE. On average rev-vdW-DF2 put the 7 from the gas 0.56 eV (77%) too low, the 5 splittings on the surface 0.29 eV (31%) too low and the 3 recombinations 0.28 eV (22%) too high. In rev-vdW-DF2, 29 differences between them of over 0.2 eV (0.87 on average) were 58% off, and 86% had the right sign. So rev-vdW-DF2 missed our pass mark (0.2 eV and 25%, with differences under 50% off and 85% right in sign). RPBE met it. Trends between faces are barely tested. No measured case had a halogen, a precursor or a large ligand, or was on Mo or a silicide.", "In all 26 whole reactions that were checked against tabulated enthalpies (of metal halides, carbonyls and RuO₄), all four methods put the way from the gaseous precursor to the film too far uphill, by a mean 1.6 to 1.9 eV a molecule (47% to 57% of the mean size). Their spread doesn't show this error, and how it's shared among the steps is unknown.", "A random 162 steps were searched again on PET-MAD alone, about three times as hard and from another seed. In rev-vdW-DF2 its top was over 0.1 eV lower (about 14% of a typical barrier) in 24, and that much higher in 11. Only 10 of the lower ones were converged saddles that lead to the products, and those were at most 0.5 eV lower.", "As a test of the program alone, VASP made r²SCAN+rVV10 single points on the same structures for 1099 steps of smaller fragments without spin. Its barriers differed from our DFT code's by a mean 0.004 eV (0.6% of their mean size), and by at most 0.03."], "outcome": "The top is a saddle that was converged on DFT's forces, with a negative curvature along its mode. DFT relaxations from its two sides gave the structures before and after it. Those could stop at 0.05 eV/Å, so either may be a shelf and no true minimum.", "top_above_the_reactants_eV": {"rev-vdW-DF2": 1.27, "r²SCAN+rVV10": 1.36, "optB88-vdW": 1.33, "RPBE": 1.12, "range": "0.24 eV, 19% of their mean size (0.09 eV without RPBE)"}, "reaction_energy_eV": {"r²SCAN+rVV10": -0.71, "optB88-vdW": -0.52, "RPBE": -0.65, "signs": "agree"}, "rates": {"about": "By transition-state theory, at kT/h over the highest in free energy of the top and the two sides, with no tunnelling, diffusion or count of equivalent paths. Where two fragments meet, a constant is per site, and is to be multiplied by both coverages. The adsorbate's atoms vibrate harmonically on a rigid slab, with imaginary modes and those under 50 cm⁻¹ raised to that, which understates the entropy of what is loosely bound.", "°C": [200, 300, 400], "forward": {"rev-vdW-DF2_zero_point_change_to_the_top_eV": -0.12, "rev-vdW-DF2_prefactor_over_the_top_at_300_°C_per_s": "1.3e+13", "log10_rate_constant_per_s": {"rev-vdW-DF2": [0.9, 3.0, 4.5], "r²SCAN+rVV10": [-0.1, 2.3, 3.9], "optB88-vdW": [0.3, 2.5, 4.1], "RPBE": [2.4, 4.3, 5.6], "range": [2.5, 2.0, 1.7], "range_without_RPBE": [1.0, 0.7, 0.6]}}, "backward": {"rev-vdW-DF2_zero_point_change_to_the_top_eV": -0.05, "rev-vdW-DF2_prefactor_over_the_top_at_300_°C_per_s": "3.1e+12", "log10_rate_constant_per_s": {"rev-vdW-DF2": [-5.7, -2.5, -0.3], "r²SCAN+rVV10": [-9.0, -5.3, -2.7], "optB88-vdW": [-6.6, -3.3, -1.0], "RPBE": [-5.9, -2.7, -0.4], "range": [3.3, 2.8, 2.4], "range_without_RPBE": [3.3, 2.8, 2.4]}}}, "in_rev-vdW-DF2": {"apart": {"Hf(N(CH3)2)2(NH3)(Cp)*": "Hf to 4 Hf and 1 N; N to 1 Hf (×2); C to 1 Hf (×2)", "Hf(HN(CH3)2)(N(CH3)2)(NH2)(Cp)*": "Hf to 4 Hf and 1 N; N to 1 Hf (×2); C to 1 Hf (×2); C to 2 Hf (×3)"}, "along_the_path": {"before": {"eV_against_the_top_on_the_structures_mesh": -0.09, "parting_N30–H33_Å": 1.04, "forming_N15–H33_Å": 1.96, "bonded": "Hf to 4 Hf and 1 N; N to 1 Hf (×2); C to 1 Hf (×2); H to 1 Hf"}, "top": {"eV_against_the_top_on_the_structures_mesh": 0.0, "parting_N30–H33_Å": 1.19, "forming_N15–H33_Å": 1.45, "bonded": "Hf to 4 Hf and 1 N; N to 1 Hf (×2); C to 1 Hf (×2); H to 1 Hf"}, "after": {"eV_against_the_top_on_the_structures_mesh": -1.82, "parting_N30–H33_Å": 3.38, "forming_N15–H33_Å": 1.02, "bonded": "Hf to 4 Hf and 1 N; N to 1 Hf (×2)"}}, "at_the_top": {"bonds_to_the_slab_Å": {"Hf1–N(s)": [2.35], "Hf1–Hf(s)": [3.15, 3.15, 3.46, 3.47], "N6–Hf(s)": [2.28], "C20–Hf(s)": [2.56], "H21–Hf(s)": [2.32], "C28–Hf(s)": [2.67], "N30–Hf(s)": [2.47]}, "own_bonds_Å": {"Hf1–N6": 2.31, "C2–N6": 1.47, "N6–C7": 1.46, "Hf1–N15": 2.35, "C11–N15": 1.46, "N15–C16": 1.46, "Hf1–C20": 2.33, "Hf1–C22": 2.49, "C20–C22": 1.46, "Hf1–C24": 2.62, "C22–C24": 1.4, "Hf1–C26": 2.46, "C24–C26": 1.41, "Hf1–C28": 2.31, "C20–C28": 1.52, "C26–C28": 1.47, "Hf1–N30": 2.44, "Hf1–H33": 2.26, "N30–H33": 1.19}, "bader_charge_e": -0.71, "bader_charges_e": {"Hf1": 1.93, "C2": 0.31, "N6": -1.2, "C7": 0.34, "C11": 0.32, "N15": -1.13, "C16": 0.34, "C20": -0.42, "C22": -0.18, "C24": -0.08, "C26": -0.18, "C28": -0.41, "N30": -1.27}, "work_function_eV": {"clean": 2.87, "with_it": 2.76}, "d_band_centre_of_the_bonded_atoms_when_clean_eV": 1.44, "largest_move_of_a_slab_atom_Å": 0.15, "wavenumbers_cm-1": "693i 57 64 70 84 95 102 136 137 152 157 180 198 207 225 229 241 258 263 278 281 296 310 336 339 381 384 441 489 496 517 541 552 586 690 699 708 737 749 803 816 848 865 906 908 925 980 1018 1029 1037 1053 1060 1070 1073 1096 1105 1110 1138 1148 1159 1190 1192 1305 1366 1378 1389 1396 1403 1411 1415 1419 1426 1434 1439 1441 1449 1453 1467 1606 1655 2677 2748 2803 2822 2843 2861 2873 2882 2892 2910 2928 2991 3002 3007 3104 3134 3150 3272 3355", "structure_Å": "Hf1 0.00 0.00 2.35; C2 1.88 2.61 2.84; H3 2.69 1.97 2.44; H4 2.11 3.66 2.57; H5 1.88 2.52 3.94; N6 0.58 2.23 2.25; C7 -0.37 3.22 2.74; H8 -1.39 3.01 2.40; H9 -0.36 3.28 3.85; H10 -0.10 4.26 2.39; C11 3.18 -0.15 3.62; H12 3.70 -0.97 4.16; H13 3.71 0.79 3.90; H14 3.35 -0.30 2.54; N15 1.75 -0.09 3.92; C16 1.59 0.30 5.32; H17 0.65 0.84 5.50; H18 2.41 0.98 5.64; H19 1.63 -0.57 6.02; C20 -1.96 -1.27 2.41; H21 -2.72 -1.96 1.98; C22 -1.34 -1.61 3.69; H23 -0.98 -2.61 3.96; C24 -1.35 -0.49 4.53; H25 -0.95 -0.48 5.54; C26 -1.86 0.62 3.84; H27 -2.00 1.61 4.27; C28 -2.30 0.21 2.51; H29 -3.27 0.57 2.12; N30 1.41 -1.98 2.30; H31 0.85 -2.84 2.31; H32 2.39 -2.26 2.15; H33 1.49 -1.39 3.34; Hf(s) 1.62 -1.25 -0.05; Hf(s) -1.53 -2.01 -0.01; Hf(s) -2.30 1.11 0.00; Hf(s) 0.84 1.93 0.01; N(s) -0.32 -0.05 0.02"}}, "notes": ["Past the top further bonds part, to give Hf(N(CH3)2)(NH2)(Cp)* + HN(CH3)2*, so the path doesn't end at the equation's products, and any backward rate follows only from detailed balance."], "run_times": ["a search for a fragment's poses with the learned potential PET-MAD (153 atoms): 1,738 s on 16 vCPUs (AMD EPYC).", "a search for a step's saddles with the learned potential PET-MAD (153 atoms): 5,799 s on 16 vCPUs (Intel Xeon).", "rev-vdW-DF2 search for a saddle and its ends in our DFT code, with the learned potential PET-MAD choosing the steps (153 atoms): 2,015 s on 16 vCPUs (AMD EPYC).", "rev-vdW-DF2 relaxation of a slab in our DFT code (120 atoms): 125 s on 16 vCPUs (AMD EPYC).", "a run of our DFT code that needed more memory, 2 runs (120 to 153 atoms): 265 to 345 s each on 16 vCPUs (AMD EPYC).", "rev-vdW-DF2 single point on a slab in our DFT code, with a search for lower electronic states, 2 runs (120 to 153 atoms): 1,061 to 1,102 s each on 32 vCPUs (Intel Xeon).", "r²SCAN+rVV10 single point on a slab in our DFT code, with a search for lower electronic states, 2 runs (120 to 153 atoms): 994 to 1,024 s each on 16 vCPUs (AMD EPYC, Intel Xeon).", "optB88-vdW single point on a slab in our DFT code, with a search for lower electronic states, 2 runs (120 to 153 atoms): 282 to 323 s each on 16 vCPUs (Intel Xeon).", "RPBE single point on a slab in our DFT code, with a search for lower electronic states, 2 runs (120 to 153 atoms): 203 to 226 s each on 16 vCPUs (Intel Xeon).", "rev-vdW-DF2 single point on a slab in our DFT code, with a search for lower electronic states (120 atoms): 122 s on 16 vCPUs (AMD EPYC).", "searches for saddles and their ends with a learned potential, and not DFT (153 atoms): 20 s on one shared H100.", "rev-vdW-DF2 force constants of an adsorbate by finite differences in our DFT code, 6 runs (153 atoms): 1,551 to 3,318 s each on 16 vCPUs (AMD EPYC, Intel Xeon)."]}